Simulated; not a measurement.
{"reaction": "GaCl3(NCMe) → GaCl3 + MeCN", "what": "Loss of NCMe from (acetonitrile)trichlorogallium as a neutral molecule, in the gas", "ligands": {"NCMe": "acetonitrile"}, "about": "Each species is calculated as one uncharged molecule in vacuum, in its lowest form found, whatever its form in a real solid, liquid or vapour. Molecules are chosen to fill series, and some have never been made.", "series": ["Loss of NCMe from MCl3(NCMe) as a neutral molecule, in the gas", "Loss of L from GaCl3L as a neutral molecule, in the gas", "Loss of NCMe from Ga(NCMe)Z3 as a neutral molecule, in the gas"], "method": {"program": "The DFT code, in Gaussian basis sets, with all electrons and scalar relativity (X2C).", "structures": "Shapes, conformers and spins were searched with the learned potential OrbMol-v2. The lowest few of each spin were then relaxed in PBE0-D3(BJ), which also gave the harmonic vibrations. That used x2c-TZVPPall on C and H, and the energies' basis on other atoms.", "energies": "Single points on those structures, each with a search for lower electronic states, in x2c-TZVPPall (quadruple zeta from K on) with added diffuse functions, and with no counterpoise correction. Open shells are unrestricted, and so is a singlet where that lowers it. Each species has the spin that is lowest in ωB97M-V, which is the main method. ωB97M(2) is a double hybrid.", "CCSD(T)": "On restricted Hartree–Fock orbitals, in x2c-TZVPPall, plus MP2's change on going to x2c-QZVPPall with added diffuse functions. Hf to Hg instead have cc-pwCVTZ-PP and cc-pwCVQZ-PP, with core potentials. The valence is correlated, with any shells just under it, and the rest is frozen. It isn't extrapolated to a complete basis.", "thermal_terms": "An ideal gas at 1 bar, of rigid rotors with PBE0-D3(BJ)'s unscaled harmonic vibrations. The entropy of modes under about 100 cm⁻¹ is damped by Grimme's formula. Only one conformer counts, so entropies and free energies of floppy molecules are rough. All the methods share these terms, and the spin–orbit shift.", "charges_and_bond_orders": "Intrinsic charges and spin populations come from the DFT code's own form of intrinsic atomic orbitals, and bond orders are Wiberg–Mayer indices in similar orbitals.", "spin_orbit_coupling": "Only degenerate radicals' first-order lowering is counted, from their PBE0 orbitals, or for a free atom from the DFT code's built-in PBE atom."}, "check_against_measurements": "On 25 measured binding enthalpies of neutral ligands (mostly CO on transition metals, and amines and ethers on group 13), ωB97M-V is off by a mean of 13 kJ/mol (12%), and misses the marks that were set beforehand. Its changes between like molecules are 52% off, and 23 of the 27 clear ones have the right sign. The other methods' mean errors are PBE0-D3(BJ) 14% (a miss), r²SCAN-D4 17% (a miss), ωB97M(2) 27% (a miss), CCSD(T) 9.9% on 18. CCSD(T)'s leaves out 2 cases with a free Cu atom or opposed spins, withheld by a rule made after this check showed that such values can be far off.", "check_of_the_search": "Of 139 random reactions that were searched again, with 2.5 times the effort and other random starts, 0 of 263 species and 2 of 32 saddles came out over 4 kJ/mol lower. The largest fall in a barrier was 41 kJ/mol (13%). The reaction enthalpies moved by a mean of 0.1 kJ/mol (0.04%). That leaves out 1 whose repeat hadn't ended.", "products_less_reactants": {"enthalpy_at_298_K_kJ_per_mol": {"ωB97M-V": 84.5, "PBE0-D3(BJ)": 85.4, "r²SCAN-D4": 87.9, "ωB97M(2)": 86.8, "CCSD(T)": 85.7}, "agreement": "The 5 values agree on its sign. They span 3 kJ/mol, or 4% of ωB97M-V's.", "its_parts_kJ_per_mol": {"ωB97M-V electronic energy": 90.3, "spin–orbit shift": 0.0, "PBE0-D3(BJ) zero-point energy": -4.3, "heating to 298 K": -1.5}, "PBE0-D3(BJ)_entropy_at_298_K_J_per_mol_K": 137, "ωB97M-V_Gibbs_energy_at_1_bar_kJ_per_mol": {"298 K": 44, "500 K": 14, "700 K": -16}, "D3(BJ)_dispersion's_part_of_PBE0's_value_kJ_per_mol": 8.7}, "the_broken_bond_in_PBE0-D3(BJ)": {"ligand": "NCMe", "distances_Å": {"Ga–N": 2.064}, "bond_order": 0.42, "relaxed_force_constant_N_per_m": 92, "ligand's_intrinsic_charge_e": 0.27, "ligand's_Bader_charge_e": 0.1, "electronic_energy_to_part_the_unrelaxed_fragments_kJ_per_mol": 116, "their_relaxation_afterwards_kJ_per_mol": {"the rest": -24, "the ligand": -1}}, "ceilings_on_the_rate": {"method": "A rough ceiling, as no path was searched: the equilibrium constant, times the rate at which the two products would rejoin if every collision of hard spheres 5 Å across did so, and at most kT/h. A barrier to rejoining, a change of spin or the need to line up makes the real rate lower, perhaps by powers of ten. It's the forward rate alone, in the high-pressure limit, so a small molecule at a reactor's pressure can be far slower, and a surface far faster. The rates aren't checked against measurements, and an error of 10 kJ/mol changes one 8-fold at 300 °C. The methods share their entropies, whose error can be tenfold too, and isn't in the spread.", "200 °C": {"log10_of_the_rate_per_s": {"ωB97M-V": 7.9, "PBE0-D3(BJ)": 7.8, "r²SCAN-D4": 7.5, "ωB97M(2)": 7.6, "CCSD(T)": 7.7}, "spread_across_methods_in_powers_of_ten": 0.4, "in_ωB97M-V": {"set_by": "the products' parting", "ΔH_kJ_per_mol": 82, "log10_of_the_prefactor_of_exp(−ΔH/RT)_per_s": 16.9}}, "300 °C": {"log10_of_the_rate_per_s": {"ωB97M-V": 9.5, "PBE0-D3(BJ)": 9.5, "r²SCAN-D4": 9.2, "ωB97M(2)": 9.3, "CCSD(T)": 9.4}, "spread_across_methods_in_powers_of_ten": 0.3, "in_ωB97M-V": {"set_by": "the products' parting", "ΔH_kJ_per_mol": 80, "log10_of_the_prefactor_of_exp(−ΔH/RT)_per_s": 16.8}}, "400 °C": {"log10_of_the_rate_per_s": {"ωB97M-V": 10.7, "PBE0-D3(BJ)": 10.6, "r²SCAN-D4": 10.4, "ωB97M(2)": 10.5, "CCSD(T)": 10.6}, "spread_across_methods_in_powers_of_ten": 0.3, "in_ωB97M-V": {"set_by": "the products' parting", "ΔH_kJ_per_mol": 79, "log10_of_the_prefactor_of_exp(−ΔH/RT)_per_s": 16.8}}}, "species": [{"species": "GaCl3(NCMe)", "name": "(acetonitrile)trichlorogallium", "formula": "C2H3Cl3GaN", "spin": "singlet", "starts_relaxed": {"by the learned potential": 40, "by DFT, until clearly higher": 1}, "in_PBE0-D3(BJ)": {"bonds_to_the_centre": [{"ligand": "Cl", "count": 3, "distances_Å": {"Ga–Cl": 2.14}, "bond_order": 0.89, "relaxed_force_constant_N_per_m": 229, "ligand's_intrinsic_charge_e": -0.35}, {"ligand": "NCMe", "count": 1, "distances_Å": {"Ga–N": 2.064}, "bond_order": 0.42, "relaxed_force_constant_N_per_m": 92, "ligand's_intrinsic_charge_e": 0.27}], "angles_degrees": {"Cl–Ga–Cl": [117], "Cl–Ga–N": [100, 101]}, "centre's_charge_e": {"intrinsic": 0.79, "Bader": 1.7}, "dipole_moment_D": 9.51, "highest_filled_level_eV": -8.34, "orbital_gap_eV": 7.09, "zero_point_energy_kJ_per_mol": 133.7, "entropy_at_298_K_J_per_mol_K": 430, "strongest_harmonic_infrared_bands_[cm⁻¹,km/mol]": [[140, 22], [238, 33], [429, 181], [1452, 28], [2449, 132]], "atoms_Å": "Ga 0.000 0.000 0.000; Cl -0.335 -1.527 1.461; Cl -1.656 1.275 -0.459; Cl 1.943 0.896 -0.027; C 0.229 -2.570 -3.863; C 0.152 -1.772 -2.667; N 0.091 -1.139 -1.718; H -0.506 -2.215 -4.586; H 0.023 -3.613 -3.619; H 1.228 -2.488 -4.291"}}, {"species": "GaCl3", "name": "gallium trichloride", "formula": "Cl3Ga", "spin": "singlet", "starts_relaxed": {"by the learned potential": 16, "by DFT, until clearly higher": 3}, "in_PBE0-D3(BJ)": {"bonds_to_the_centre": [{"ligand": "Cl", "count": 3, "distances_Å": {"Ga–Cl": 2.102}, "bond_order": 1.0, "relaxed_force_constant_N_per_m": 270, "ligand's_intrinsic_charge_e": -0.28}], "angles_degrees": {"Cl–Ga–Cl": [120]}, "centre's_charge_e": {"intrinsic": 0.84, "Bader": 1.62}, "dipole_moment_D": 0.01, "highest_filled_level_eV": -9.49, "orbital_gap_eV": 7.36, "zero_point_energy_kJ_per_mol": 10.2, "entropy_at_298_K_J_per_mol_K": 325, "strongest_harmonic_infrared_bands_[cm⁻¹,km/mol]": [[124, 14], [140, 11], [467, 178]], "atoms_Å": "Ga 0.000 0.000 0.000; Cl 0.460 -2.047 0.132; Cl -1.877 0.615 -0.720; Cl 1.421 1.433 0.589"}}, {"species": "MeCN", "name": "acetonitrile", "formula": "C2H3N", "smiles": "CC#N", "spin": "singlet"}], "run_times": ["search over shapes, conformers and spins, with the learned potential OrbMol-v2, 3 runs (4 to 10 atoms): 12 to 36 s each on 4 vCPUs (AMD EPYC, Intel Xeon).", "PBE0-D3(BJ) relaxations and vibrations, in the DFT code, 3 runs (4 to 10 atoms): 22 to 187 s each on 4 vCPUs (AMD EPYC).", "single points in four functionals, with PBE0's charges and bond orders, in the DFT code, 3 runs (4 to 10 atoms): 14 to 114 s each on 4 vCPUs (AMD EPYC).", "CCSD(T) in a triple-zeta basis, and MP2 in a quadruple-zeta one, in the DFT code (10 atoms): 88 s on 16 vCPUs (AMD EPYC).", "CCSD(T) in a triple-zeta basis, and MP2 in a quadruple-zeta one, in the DFT code (4 atoms): 9 s on 8 vCPUs (AMD EPYC).", "CCSD(T) in a triple-zeta basis, and MP2 in a quadruple-zeta one, in the DFT code (6 atoms): 6 s on 4 vCPUs (AMD EPYC).", "PBE0-D3(BJ) single points of the two unrelaxed fragments, in the DFT code (4 atoms): 10 s on 4 vCPUs (AMD EPYC)."]}